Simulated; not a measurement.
{"formula": "K3SiF7", "space_group": "P4/mbm", "property": "large polarons", "method": {"name": "r²SCAN, by Fröhlich's model and Feynman's solution of it, from the band masses, the Born charges and the vibrations at Γ", "program": "dft", "known_error": "In our tests on six simple semiconductors and halides, the electrons' coupling lay within 20% of the value that follows from measurements in five (listed by Devreese, arXiv:cond-mat/0004497) and was half of it in CuCl (whose measured phonon we took from memory), and holes, edges of d or f bands and compounds of Pb, Bi or Po weren't tested."}, "notes": ["Masses are in electron masses, at the polar phonons' energy from each band edge, and α is the Fröhlich coupling. The model leaves out short-range forces, which can trap a carrier whatever its α.", "The remaining notes are on the crystal's structure and ground state.", "The gap of a halide in r²SCAN is typically 25 to 35% too narrow, by our tests."], "caution": "Some of these results are doubtful; see the notes after them.", "structure": {"cell": {"a": 7.623, "c": 5.521}, "sites": [["K", "2a", 0, 0, 0], ["K", "4h", 0.1919, 0.6919, 0.5], ["Si", "2d", 0, 0.5, 0], ["F", "2b", 0, 0, 0.5], ["F", "4g", 0.1567, 0.6567, 0], ["F", "8k", 0.3899, 0.8899, 0.2191]], "relaxed_in": "r²SCAN", "starting_structure": "a calculated one from the Materials Project"}, "values": {"electron_frohlich_coupling": 5.91, "electron_polaron_binding_meV": null, "electron_polaron_mass_m_e": null, "hole_frohlich_coupling": null, "hole_polaron_binding_meV": null, "hole_polaron_mass_m_e": null, "mean_longitudinal_polar_phonon_meV": 35}, "ground_state": {"method": "r²SCAN", "program": "dft", "energy_above_hull_meV_per_atom": 0, "magnetic_order": "none"}, "notes_on_the_results": {"notes": ["ε∞ is 1.93 and ε₀ is 7.49, and 1/ε∞ − 1/ε₀, as a mean over directions, is 0.383. The longitudinal polar modes that screen most lie between 13 and 99 meV. One mean stands for them only roughly.", "Electrons, at Γ: the conductivity mass is 0.55, and α uses ⟨√m⟩² = 0.55. Summed over the polar modes, α is 5.91, and with a mean phonon of 35 meV the length √(ħ/2mω) is 14.0 Å. The polaron is bound by 232 meV, and its mass is 3.6. The polaron's binding and mass count as no value, since so strongly coupled a carrier may well trap itself and hop, which a large polaron's model doesn't describe.", "Holes, at Γ: the conductivity mass is 7.9, and α uses ⟨√m⟩² = 12, over 4 bands. Summed over the polar modes, α is 27.83, and with a mean phonon of 35 meV the length √(ħ/2mω) is 3.0 Å. The polaron is bound by 3000 meV, and its mass is 110000. With the band's anisotropy, the coupling adds to the polaron's mass, to first order, as α = 32.80 would in a round band. The bands' mixing, which is left out, would make the polaron heavier. By direction and band, the masses run from about 1.9 to 190 or more, so one mass stands for them only roughly. The polaron's binding and mass are unsure, since so strongly coupled a carrier may well trap itself and hop, which a large polaron's model doesn't describe. Many carriers would lie further from the edge than the band was followed, so the conductivity mass and the polaron's mass are rough. None of these numbers for the holes counts as a value, since in some directions their band turns back short of the energy at which its mass is fitted, so that the fitted masses jump from one direction to the next.", "Each band within 0.12 eV of an edge is calculated out to 0.4 Å⁻¹ from it, and interpolated smoothly between the calculated directions. The conductivity mass is from the carriers' mean squared speed in those bands, by Boltzmann's weights. Their kT is set to two fifths of the phonons' energy, so that a parabolic band's current would be carried at that energy.", "For the coupling and the range of masses, a band is taken as a parabola in each direction, which understates α and the polaron's mass where it flattens further out. Where it doesn't reach the phonons' energy, the parabola is fitted where it comes nearest to that, and is rough. In the coupling, a split-off band counts by its Boltzmann factor at 300 K, or is left out if it's over 0.04 eV away and flat in some direction. A polaron's mass is the conductivity mass times the factor that Feynman's whole solution gives for the ellipsoid that best fits its band.", "The lowest vibration at Γ, at 21 cm⁻¹, is too near zero to tell whether the crystal would distort."]}, "run_times": {"this_property": ["r²SCAN DFPT Γ-point phonons, permittivity and Born charges with their ground state (22 atoms, 36 k-points, further k-points of its own for the field's response): 22 s on 16 vCPUs (AMD EPYC).", "r²SCAN single point with band energies (22 atoms, 36 k-points, bands at 49 k-points): 11 s on 16 vCPUs (Intel Xeon).", "r²SCAN single point with band energies, 2 runs (22 atoms, 36 k-points, bands at 6 k-points): 6 to 10 s each on 4 vCPUs (AMD EPYC).", "Together these used 9.9 vCPU-minutes."]}}